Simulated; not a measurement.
{"material": "amorphous Zr₄₅Hf₂₇Ta₁₇Al₁₁ oxide", "family": "amorphous high-κ oxides", "design": {"base": "Zr", "second": "Hf", "second_percent": 27, "third": "Al", "third_percent": 11, "fourth": "Ta", "fourth_percent": 17, "nitrogen": 0}, "nominal_atomic_percent": {"Al": 3.63, "Hf": 8.91, "O": 67.0, "Ta": 5.61, "Zr": 14.85}, "method": "One cell of this glass, which learned potentials quenched from the melt and DFT then relaxed. One cell's values scatter about the glass's. Springs kept the hot anions from pairing. So fast a quench leaves more disorder than a real glass has, and the composition may really crystallise or unmix. VASP then calculated the cells in r²SCAN+rVV10 at one k-point, without spin. A cell counts as relaxed if no force is over 0.15 eV/Å. A learned potential proposes how the ions follow a strain or a field, and directions in which it slides are pinned. That can leave one cell's modulus a fifth too high. The moduli are Voigt's averages, an upper bound. Neighbours are counted within 1.32 times the cation's usual distance to its three nearest anions, and their means are over the cations. The mean bond length averages each kind of bond's median. The formation energy is from the elements' crystals and molecules, whose runs had their own cutoff and k-meshes, with no correction. The electrons' responses are plain r²SCAN's. The spectrum is of independent electrons on a finer mesh, with the empty bands raised by HSE06's shift. Tauc's line is fitted where α is 30,000 to 200,000 per cm, and no gap is given where it ends well below the cells' lowest transitions. The index is at 633 nm, from ε∞ in a finite field, with that spectrum's dispersion.", "check_against_measurements": {"summary": "Against measurements on dense films and bulk glasses of oxides and oxynitrides, this method's mean error, and its root-mean-square error in a change, were: density 1% low and 5% (45 cases); Young's modulus 18% low and 21% (29 cases); index 1% high and 3% (34 cases); dielectric constant κ 3% low and 37% (76 cases); Tauc gap 13% low and 23% (31 cases, and 1 with no value). Over amorphous materials of all sorts, they were 1% high and 2% for 50 bond lengths, and 1% high and 13% for 53 coordination numbers. No formation energy or thermal conductivity was compared.", "properties": {"density": {"bar": "met", "least_change_taken_as_resolved": "12%"}, "Young's modulus": {"bar": "missed, with an error in a change of 21% (23% among films), against a bar of 11% and 64% for predicting no change", "least_change_taken_as_resolved": "26%"}, "refractive index": {"bar": "missed, with an error in a change of 4.1% among films, against a bar of 3.5% and 19% for predicting no change", "least_change_taken_as_resolved": "7%"}, "dielectric constant κ": {"bar": "missed, with an error in a change of 37% (45% among films), against a bar of 15% and 90% for predicting no change", "least_change_taken_as_resolved": "57%"}, "Tauc gap": {"bar": "missed, with an error in a change of 23%, against a bar of 9% and 39% for predicting no change", "least_change_taken_as_resolved": "26%"}, "mean bond length": {"bar": "missed, with an error in a change of 2.7% among films, against a bar of 2% and 22% for predicting no change", "least_change_taken_as_resolved": "4%"}, "mean coordination number": {"bar": "missed, with an error in a change of 13% (15% among films), against a bar of 10% and 69% for predicting no change", "least_change_taken_as_resolved": "17%"}}}, "known_limit": "In the comparison with measurements, five of nine films with much La or Zr had a calculated κ of 1.6 to 1.8 times the measured one, though two of LaLuO₃ had a third too little. So a rise in κ that comes from adding either may not be real.", "atoms_in_the_cell": {"Al": 3, "Hf": 9, "O": 65, "Ta": 5, "Zr": 15}, "density_g_per_cm3": 6.968, "youngs_modulus_gpa": 153.807, "mean_coordination": 6.281, "mean_bond_length_angstrom": 2.093, "formation_energy_ev_per_atom": -3.537, "static_dielectric_constant": 18.728, "refractive_index": 2.128, "tauc_gap_ev": 4.782, "bulk_modulus_gpa": 135.533, "shear_modulus_gpa": 58.666, "electronic_dielectric_constant": 4.379, "hse06_gap_between_levels_at_gamma_ev": 4.763, "failures": [], "structure_from_the_learned_potential": {"cubic_cell_side_angstrom": 10.621, "positions_angstrom": {"Al": [[10.266, 4.474, 2.509], [0.526, 1.977, 0.936], [5.119, 9.794, 2.976]], "Hf": [[9.026, 7.728, 4.621], [1.323, 10.111, 5.778], [4.703, 9.248, 6.065], [7.438, 5.644, 2.307], [10.518, 1.147, 8.588], [0.571, 3.09, 5.397], [2.924, 7.837, 2.982], [5.331, 2.658, 2.402], [3.149, 2.709, 10.185]], "O": [[6.055, 2.689, 4.411], [5.984, 0.12, 5.67], [6.264, 1.511, 0.963], [3.874, 9.311, 1.784], [5.561, 5.174, 3.284], [3.649, 6.351, 1.737], [6.686, 9.776, 10.33], [0.835, 7.274, 7.887], [4.234, 3.844, 0.992], [7.447, 3.405, 9.799], [8.4, 1.041, 4.677], [4.484, 8.598, 4.167], [4.978, 7.263, 9.197], [0.885, 5.574, 1.699], [4.404, 4.21, 8.986], [7.845, 8.348, 6.318], [7.221, 3.533, 2.369], [4.168, 4.944, 5.648], [1.99, 3.551, 8.679], [3.288, 0.114, 5.724], [9.669, 4.676, 8.652], [8.21, 7.595, 8.883], [4.762, 2.83, 6.887], [9.833, 1.984, 10.305], [9.982, 2.669, 2.185], [5.886, 9.311, 7.79], [0.741, 1.081, 4.636], [8.963, 4.654, 1.033], [3.822, 9.7, 9.693], [0.874, 0.474, 1.852], [1.79, 3.235, 0.957], [9.431, 6.055, 3.079], [5.121, 1.705, 9.101], [8.968, 10.405, 8.22], [6.895, 4.461, 6.073], [9.256, 3.679, 4.804], [1.584, 1.165, 9.972], [9.767, 9.686, 5.282], [2.514, 2.68, 5.979], [6.426, 5.679, 0.53], [10.297, 6.65, 10.079], [0.77, 10.117, 7.69], [1.475, 8.846, 9.824], [2.52, 6.156, 4.056], [9.539, 8.821, 2.88], [8.601, 0.549, 1.806], [4.803, 0.848, 3.295], [7.521, 2.057, 7.031], [10.39, 2.195, 7.022], [0.986, 4.007, 3.652], [3.603, 3.073, 3.506], [1.235, 4.739, 6.51], [3.747, 1.098, 0.732], [1.446, 8.414, 1.781], [2.908, 8.468, 6.805], [2.529, 6.222, 9.955], [5.511, 7.184, 6.303], [6.786, 5.544, 8.356], [6.703, 9.23, 2.696], [1.647, 8.566, 4.558], [8.243, 7.223, 1.117], [7.285, 6.688, 4.209], [9.785, 9.14, 0.161], [2.944, 6.009, 7.535], [10.385, 6.79, 5.554]], "Ta": [[3.228, 4.109, 7.155], [7.734, 2.733, 5.276], [6.533, 7.537, 7.981], [5.819, 5.641, 5.086], [5.199, 0.3, 10.268]], "Zr": [[4.239, 1.824, 5.117], [2.239, 10.064, 0.64], [7.933, 9.297, 1.185], [6.32, 3.489, 8.171], [2.922, 7.884, 8.79], [2.617, 4.609, 2.526], [10.156, 8.596, 8.925], [4.516, 5.735, 10.596], [1.708, 6.759, 5.86], [10.388, 7.269, 1.435], [8.211, 2.479, 0.902], [8.368, 5.565, 9.86], [9.925, 0.245, 3.307], [0.873, 5.406, 8.762], [7.94, 10.377, 6.411]]}}, "structure_relaxed_by_dft": {"cubic_cell_side_angstrom": 10.602, "positions_angstrom": {"Al": [[10.252, 4.465, 2.519], [0.533, 1.975, 0.927], [5.117, 9.772, 2.974]], "Hf": [[8.998, 7.712, 4.613], [1.33, 10.081, 5.78], [4.701, 9.237, 6.053], [7.422, 5.623, 2.306], [10.501, 1.17, 8.566], [0.572, 3.08, 5.381], [2.919, 7.823, 2.973], [5.326, 2.652, 2.402], [3.149, 2.697, 10.164]], "O": [[6.041, 2.678, 4.408], [5.994, 0.103, 5.641], [6.251, 1.509, 0.952], [3.873, 9.301, 1.778], [5.54, 5.145, 3.259], [3.651, 6.345, 1.728], [6.663, 9.734, 10.325], [0.818, 7.257, 7.854], [4.234, 3.832, 0.983], [7.42, 3.403, 9.794], [8.394, 1.047, 4.659], [4.476, 8.575, 4.156], [4.962, 7.258, 9.19], [0.893, 5.568, 1.704], [4.38, 4.198, 8.967], [7.827, 8.33, 6.323], [7.224, 3.512, 2.391], [4.157, 4.912, 5.628], [1.964, 3.527, 8.67], [3.288, 0.113, 5.711], [9.638, 4.659, 8.639], [8.199, 7.589, 8.873], [4.752, 2.826, 6.874], [9.813, 1.986, 10.285], [9.978, 2.66, 2.181], [5.848, 9.298, 7.795], [0.755, 1.078, 4.632], [8.952, 4.645, 1.044], [3.797, 9.688, 9.667], [0.868, 0.473, 1.845], [1.793, 3.232, 0.958], [9.416, 6.052, 3.077], [5.111, 1.712, 9.084], [8.964, 10.397, 8.213], [6.891, 4.466, 6.059], [9.243, 3.69, 4.76], [1.577, 1.168, 9.965], [9.757, 9.665, 5.296], [2.498, 2.667, 5.981], [6.425, 5.652, 0.528], [10.279, 6.641, 10.063], [0.79, 10.131, 7.691], [1.464, 8.822, 9.799], [2.534, 6.14, 4.051], [9.526, 8.809, 2.885], [8.585, 0.55, 1.805], [4.796, 0.843, 3.286], [7.5, 2.053, 7.017], [10.315, 2.199, 6.985], [0.999, 4.0, 3.649], [3.598, 3.062, 3.5], [1.234, 4.727, 6.504], [3.736, 1.094, 0.732], [1.445, 8.402, 1.772], [2.892, 8.458, 6.779], [2.527, 6.215, 9.93], [5.492, 7.174, 6.288], [6.757, 5.546, 8.343], [6.698, 9.198, 2.708], [1.64, 8.551, 4.537], [8.228, 7.203, 1.11], [7.264, 6.671, 4.192], [9.769, 9.132, 0.168], [2.945, 6.002, 7.516], [10.356, 6.77, 5.538]], "Ta": [[3.22, 4.102, 7.157], [7.726, 2.743, 5.258], [6.53, 7.529, 7.963], [5.792, 5.635, 5.067], [5.188, 0.291, 10.245]], "Zr": [[4.218, 1.825, 5.106], [2.226, 10.042, 0.637], [7.925, 9.277, 1.19], [6.314, 3.471, 8.156], [2.922, 7.875, 8.765], [2.623, 4.601, 2.514], [10.148, 8.589, 8.913], [4.509, 5.73, 10.572], [1.699, 6.742, 5.844], [10.373, 7.253, 1.439], [8.198, 2.472, 0.903], [8.344, 5.57, 9.85], [9.921, 0.252, 3.302], [0.858, 5.391, 8.752], [7.951, 10.376, 6.393]]}}, "run_times": ["melt and quench on the learned potential PET-MAD-S 1.6 (with VASP's single points, to correct its pressure), 6 runs (97 to 103 atoms): 5,214 to 7,336 s each on 4 vCPUs (AMD EPYC).", "r²SCAN+rVV10 relaxation in VASP, 6 runs (97 to 103 atoms): 253 to 852 s each on 16 vCPUs (AMD EPYC, Intel Xeon).", "r²SCAN response to a field in VASP, 4 runs (97 to 103 atoms): 1,366 to 2,378 s each on 16 vCPUs (AMD EPYC).", "r²SCAN response to a field in VASP (again, by damped steps, as the Born charges had missed their sum rule) (103 atoms): 2,064 s on 16 vCPUs (AMD EPYC).", "r²SCAN+rVV10 force constants in VASP, 4 runs (97 to 103 atoms): 343 to 757 s each on 16 vCPUs (AMD EPYC, Intel Xeon).", "r²SCAN+rVV10 elastic constants in VASP, 6 runs (97 to 103 atoms): 555 to 1,527 s each on 16 vCPUs (AMD EPYC, Intel Xeon).", "HSE06 levels in VASP, 4 runs (97 to 103 atoms): 193 to 303 s each on 16 vCPUs (AMD EPYC, Intel Xeon).", "r²SCAN optical spectrum in VASP, 4 runs (97 to 103 atoms): 332 to 689 s each on 16 vCPUs (AMD EPYC, Intel Xeon)."]}